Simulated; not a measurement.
{"material": "amorphous SiO₂/largely crystalline HfO₂ with an oxide layer of 75% Ge and 25% Dy", "family": "dipole layers between amorphous silica and largely crystalline hafnia", "design": {"dopant": "Dy", "codopant": "Ge", "share": 75}, "added_cations_1e14_per_cm2": {"Dy": 1.81, "Ge": 5.44}, "method": "Learned potentials made this structure. NEP89 quenched the two films, and PET-MAD relaxed them, and then, with every mass set to 25 u, melted the middle of the stack at 5000 K, held it at 3200 K for 4.5 ps, cooled it to 1400 K in 9 ps and then to 100 K, and relaxed it. r²SCAN in our DFT code at 500 eV (PAW, Γ point, dipole correction) then relaxed it for up to 12 steps, towards 0.12 eV/Å. Atoms tagged 0 stayed where the potentials put them, and those tagged 2 moved as one body. The undoped stacks' and crystalline oxides' values were calculated beforehand in our DFT code, with the same PAW files. A threshold shift is the vacuum step of a blank, which is the same stack with a layer of HfO₂, less this stack's. The learned potential is poor for open 4f shells, so it melted Y in place of Dy, and only the DFT relaxation tells the two apart. There Dy is trivalent, with its 4f electrons held in the core, so their levels are left out of the gap.", "check_against_measurements": "This method missed its check: for six elements, differences between mean shifts were 0.32 V off, where 0.25 was allowed and predicting no change gives 0.44. That supports a large change's direction, and not its size. The other quantities are unchecked. Measured with Dy alone, in other stacks: about −0.25 V from a 1 nm cap, of which an unknown share reached the interface (Van Elshocht et al., Journal of Vacuum Science and Technology B 27, 209, 2009). No measured shift was compared for Ge.", "limits": "There is no silicon channel, gate metal or fixed charge, and the layer was put at the interface by hand. The potentials have no explicit long-range electrostatics. PET-MAD's energies favour large dipoles more than r²SCAN's do, so it probably exaggerates differences between layers. The slab's free faces can set its gap. The melt's height is fixed by an assumed volume for each oxide, which the added thickness mostly repeats.", "note": "This is one small glass. Its step scatters from glass to glass by 0.6 to 1.2 V, depending on the layer, so only the mean of many is a prediction. A state's shares are as our DFT code divides it among the atoms, and another division would give other shares.", "caution": "Some of these results are doubtful; see the notes after them.", "zero_of_the_shifts": "The blank only adds HfO₂ to HfO₂, which should shift nothing, yet its vacuum step lies 0.26 ± 0.05 V from that of the stack with no layer, for an unknown cause. So the zero of these shifts is unsure by about that much, and those from the blank were mostly more negative than the measured ones. This layer's mean shift is negative from the blank and positive from the stack with no layer, so the calculation doesn't show which way it moves a threshold.", "threshold_shift_of_all_cells_V": {"mean": -0.14, "standard_error": 0.072, "cells": 127, "mean_from_the_stack_with_no_layer": 0.128}, "r2SCAN": {"vacuum_step_hafnia_less_silica_eV": -0.232, "slab_gap_eV": 3.195, "highest_filled_state_shares": {"O": 0.95, "Si": 0.0, "Hf": 0.05, "Ge": 0.0, "Dy": 0.0}, "lowest_empty_state_shares": {"O": 0.62, "Si": 0.03, "Hf": 0.06, "Ge": 0.27, "Dy": 0.02}, "threshold_shift_V": -0.653, "largest_force_left_eV_per_angstrom": 0.076, "dopants": {"Dy": {"effective_coordination_number": 5.33, "oxygen_bond_angstrom": 2.303, "share_of_its_oxygens_on_Si": 0.67, "share_of_its_oxygens_on_Hf": 0.42}, "Ge": {"effective_coordination_number": 3.92, "oxygen_bond_angstrom": 1.761, "share_of_its_oxygens_on_Si": 0.19, "share_of_its_oxygens_on_Hf": 0.67}}, "Si_O_Si_bridges": 43, "oxygens_on_one_Si": 10, "O_O_bonds": 0}, "structure_from_the_learned_potentials": {"cell_angstrom": [10.5, 10.5, 29.0], "elements": "O Si O O O O Si O O O Si O O Si O O Si Si Si O O Si O O O Si Si O Si O O O Si O O Si Si O O Si O Si O Si O O O O Si Si O O Si O O Si O O Si O O O O O O O Si O O O Si O O O Hf O O O O O Hf O O Hf O O Hf O O O Hf O O O Hf O O O Hf O Hf O O O O O O O O O O O Hf O O Hf Hf Hf O O Hf O O Hf Hf Hf Hf Hf Hf Hf O O O Hf Hf Hf O O O O O O Hf O Ge Ge O Dy O O O O O Ge Ge O O O Ge Dy O O O O O Ge O", "tags": "01001000101100110111010010110011010010011000100000010010000101110110111111221222111211221221211221211122211212222211212222212122211111112111121211111111111111111111111", "positions_angstrom": [[7.891, 5.193, 6.343], [9.355, 1.535, 10.504], [6.822, 0.282, 8.072], [1.609, 0.13, 8.023], [1.943, 1.482, 10.265], [0.536, 1.276, 5.901], [8.693, 3.921, 7.007], [8.406, 7.182, 8.044], [3.546, 9.356, 11.87], [0.491, 7.145, 7.936], [8.282, 5.031, 9.868], [7.874, 1.762, 9.886], [2.058, 3.404, 5.393], [9.74, 7.282, 8.983], [9.634, 6.027, 10.074], [6.722, 8.533, 9.908], [4.563, 2.6, 8.281], [2.41, 8.348, 11.367], [3.038, 7.248, 14.022], [6.959, 5.834, 9.471], [5.439, 8.671, 7.776], [9.868, 9.146, 11.393], [3.94, 5.146, 5.254], [1.858, 6.798, 5.663], [2.291, 5.47, 9.976], [4.308, 0.776, 5.953], [6.283, 7.013, 10.347], [0.926, 8.861, 11.739], [6.03, 9.64, 8.926], [7.02, 7.79, 5.87], [6.017, 10.085, 12.326], [4.091, 1.353, 11.879], [7.302, 1.797, 8.339], [9.708, 8.616, 9.86], [4.41, 7.724, 5.508], [0.564, 7.515, 6.34], [8.299, 6.975, 12.849], [9.622, 7.086, 5.712], [4.414, 2.258, 5.204], [3.161, 2.283, 10.964], [9.556, 0.218, 11.387], [1.221, 1.483, 8.825], [6.127, 2.892, 8.379], [3.434, 6.524, 5.99], [9.604, 6.024, 12.68], [3.928, 3.719, 7.327], [5.436, 10.142, 5.595], [4.317, 1.161, 7.544], [8.194, 6.815, 6.463], [3.628, 3.622, 5.738], [8.135, 2.38, 7.055], [2.623, 7.008, 12.387], [0.884, 2.815, 6.322], [3.536, 6.479, 7.6], [10.16, 1.456, 9.123], [1.424, 10.497, 6.401], [8.848, 4.271, 8.567], [2.868, 0.084, 5.665], [5.616, 8.594, 6.159], [9.867, 2.811, 11.446], [0.703, 9.109, 6.082], [6.953, 6.845, 11.839], [2.488, 3.293, 12.081], [4.969, 10.419, 9.877], [10.112, 3.799, 6.233], [3.993, 2.902, 9.759], [3.266, 6.564, 9.265], [1.507, 2.741, 7.838], [4.706, 6.723, 10.098], [8.858, 8.49, 12.473], [4.735, 10.409, 11.488], [2.544, 7.982, 9.801], [6.813, 8.64, 19.823], [1.759, 0.88, 13.888], [10.116, 0.721, 22.267], [8.368, 10.105, 21.98], [9.574, 0.139, 19.999], [6.616, 9.783, 23.791], [8.367, 7.381, 21.788], [8.363, 2.132, 21.78], [6.297, 6.38, 15.977], [1.202, 5.214, 18.655], [7.86, 1.815, 13.123], [4.865, 8.636, 23.369], [5.81, 3.441, 18.321], [6.198, 2.061, 15.639], [1.364, 8.637, 23.372], [1.364, 4.859, 21.982], [3.985, 1.583, 17.839], [4.865, 10.106, 21.977], [8.364, 3.382, 23.366], [1.373, 9.213, 19.206], [8.366, 4.856, 21.98], [8.497, 4.122, 14.075], [7.958, 1.608, 15.137], [3.116, 2.09, 23.736], [3.12, 7.341, 23.745], [2.824, 3.993, 17.131], [6.615, 5.97, 22.271], [3.309, 0.786, 20.193], [8.773, 8.649, 19.944], [10.447, 5.291, 16.03], [4.863, 4.858, 21.981], [6.612, 7.342, 23.74], [6.614, 2.09, 23.734], [2.358, 10.096, 16.621], [0.782, 3.698, 13.831], [4.861, 7.383, 21.785], [3.486, 2.734, 14.819], [4.863, 2.132, 21.78], [10.112, 2.089, 23.739], [1.364, 10.107, 21.979], [3.115, 0.721, 22.265], [1.362, 7.385, 21.79], [4.177, 9.173, 18.65], [8.324, 1.536, 19.367], [8.366, 8.635, 23.371], [1.477, 7.285, 19.493], [3.114, 9.783, 23.792], [1.362, 2.134, 21.782], [4.864, 3.382, 23.366], [10.117, 9.782, 23.795], [10.112, 7.34, 23.748], [4.674, 3.017, 16.429], [10.114, 5.972, 22.274], [7.256, 4.724, 18.75], [1.363, 3.385, 23.368], [6.617, 0.719, 22.264], [3.114, 5.973, 22.273], [4.037, 8.567, 16.86], [10.026, 7.028, 19.993], [3.261, 6.645, 20.121], [6.535, 1.164, 20.097], [1.811, 5.631, 16.599], [5.127, 7.553, 19.645], [4.723, 2.165, 19.654], [6.614, 4.531, 23.794], [6.459, 5.952, 20.087], [7.867, 0.774, 17.515], [8.659, 3.444, 19.152], [2.344, 7.369, 17.36], [10.114, 4.53, 23.796], [2.279, 0.362, 18.563], [3.113, 4.531, 23.796], [2.049, 3.648, 18.774], [2.68, 10.246, 14.888], [4.405, 10.039, 15.131], [6.234, 9.092, 14.128], [4.578, 7.434, 14.584], [9.614, 2.485, 15.846], [7.494, 7.099, 14.295], [3.353, 3.628, 19.899], [8.034, 10.088, 15.209], [9.976, 3.981, 15.06], [8.466, 3.308, 12.498], [5.33, 4.773, 15.733], [1.236, 2.104, 18.586], [8.805, 8.652, 17.904], [2.187, 2.602, 13.762], [1.028, 5.242, 11.749], [2.206, 8.606, 14.395], [5.058, 6.874, 17.625], [2.414, 5.944, 14.702], [6.271, 8.7, 16.451], [7.681, 5.684, 17.127], [7.752, 9.598, 16.942], [7.78, 4.271, 11.216]]}, "structure_after_r2SCAN": {"cell_angstrom": [10.5, 10.5, 29.0], "elements": "O Si O O O O Si O O O Si O O Si O O Si Si Si O O Si O O O Si Si O Si O O O Si O O Si Si O O Si O Si O Si O O O O Si Si O O Si O O Si O O Si O O O O O O O Si O O O Si O O O Hf O O O O O Hf O O Hf O O Hf O O O Hf O O O Hf O O O Hf O Hf O O O O O O O O O O O Hf O O Hf Hf Hf O O Hf O O Hf Hf Hf Hf Hf Hf Hf O O O Hf Hf Hf O O O O O O Hf O Ge Ge O Dy O O O O O Ge Ge O O O Ge Dy O O O O O Ge O", "tags": "01001000101100110111010010110011010010011000100000010010000101110110111111221222111211221221211221211122211212222211212222212122211111112111121211111111111111111111111", "positions_angstrom": [[7.891, 5.193, 6.343], [9.364, 1.586, 10.48], [6.822, 0.282, 8.072], [1.609, 0.13, 8.023], [1.949, 1.502, 10.26], [0.536, 1.276, 5.901], [8.693, 3.921, 7.007], [8.406, 7.182, 8.044], [3.516, 9.52, 11.798], [0.491, 7.145, 7.936], [8.273, 5.054, 9.85], [7.874, 1.776, 9.877], [2.058, 3.404, 5.393], [9.74, 7.282, 8.983], [9.611, 6.054, 10.074], [6.726, 8.546, 9.899], [4.563, 2.6, 8.281], [2.446, 8.464, 11.256], [3.082, 7.404, 13.896], [6.94, 5.838, 9.429], [5.439, 8.671, 7.776], [9.881, 9.199, 11.32], [3.94, 5.146, 5.254], [1.858, 6.798, 5.663], [2.262, 5.585, 9.992], [4.308, 0.776, 5.953], [6.285, 7.019, 10.317], [0.932, 8.864, 11.643], [6.03, 9.64, 8.926], [7.02, 7.79, 5.87], [6.059, 10.21, 12.175], [4.118, 1.48, 11.831], [7.302, 1.797, 8.339], [9.703, 8.656, 9.795], [4.41, 7.724, 5.508], [0.564, 7.515, 6.34], [8.309, 7.067, 12.795], [9.622, 7.086, 5.712], [4.414, 2.258, 5.204], [3.135, 2.37, 10.938], [9.616, 0.271, 11.344], [1.221, 1.483, 8.825], [6.127, 2.892, 8.379], [3.434, 6.524, 5.99], [9.624, 6.129, 12.679], [3.928, 3.719, 7.327], [5.436, 10.142, 5.595], [4.317, 1.161, 7.544], [8.194, 6.815, 6.463], [3.628, 3.622, 5.738], [8.135, 2.38, 7.055], [2.724, 7.148, 12.265], [0.884, 2.815, 6.322], [3.536, 6.479, 7.6], [10.156, 1.485, 9.092], [1.424, 10.497, 6.401], [8.848, 4.271, 8.567], [2.868, 0.084, 5.665], [5.616, 8.594, 6.159], [9.863, 2.865, 11.401], [0.703, 9.109, 6.082], [6.981, 6.858, 11.789], [2.443, 3.399, 12.016], [4.944, 10.46, 9.809], [10.112, 3.799, 6.233], [3.961, 2.972, 9.725], [3.268, 6.614, 9.252], [1.507, 2.741, 7.838], [4.707, 6.749, 10.085], [8.848, 8.574, 12.384], [4.735, 10.533, 11.417], [2.619, 8.095, 9.698], [6.896, 8.959, 19.542], [1.687, 0.993, 13.7], [10.185, 1.073, 22.035], [8.438, 10.457, 21.748], [9.644, 0.455, 19.751], [6.686, 10.135, 23.56], [8.436, 7.734, 21.556], [8.433, 2.484, 21.549], [6.23, 6.565, 15.789], [1.23, 5.486, 18.464], [7.921, 1.846, 13.093], [4.934, 8.988, 23.137], [5.821, 3.734, 18.093], [6.219, 2.278, 15.488], [1.434, 8.989, 23.141], [1.434, 5.211, 21.751], [4.016, 1.829, 17.629], [4.934, 10.458, 21.745], [8.434, 3.735, 23.135], [1.407, 9.494, 18.982], [8.435, 5.209, 21.748], [8.454, 4.204, 14.009], [8.005, 1.798, 15.135], [3.186, 2.442, 23.504], [3.189, 7.694, 23.513], [2.824, 4.255, 16.908], [6.685, 6.322, 22.039], [3.354, 1.084, 19.966], [8.85, 8.955, 19.744], [10.411, 5.606, 15.832], [4.932, 5.21, 21.749], [6.681, 7.694, 23.508], [6.684, 2.443, 23.502], [2.376, 10.347, 16.42], [0.735, 3.85, 13.768], [4.931, 7.735, 21.553], [3.444, 2.766, 14.693], [4.932, 2.484, 21.548], [10.181, 2.441, 23.507], [1.434, 10.459, 21.748], [3.184, 1.073, 22.033], [1.431, 7.737, 21.558], [4.21, 9.444, 18.443], [8.388, 1.842, 19.15], [8.436, 8.987, 23.139], [1.537, 7.583, 19.294], [3.183, 10.135, 23.561], [1.431, 2.486, 21.551], [4.933, 3.735, 23.134], [10.186, 10.134, 23.564], [10.182, 7.692, 23.517], [4.672, 3.241, 16.229], [10.184, 6.325, 22.042], [7.275, 4.995, 18.538], [1.433, 3.737, 23.137], [6.686, 1.072, 22.033], [3.183, 6.325, 22.041], [4.052, 8.822, 16.666], [10.094, 7.326, 19.791], [3.328, 6.949, 19.896], [6.6, 1.488, 19.869], [1.78, 5.891, 16.431], [5.189, 7.856, 19.438], [4.774, 2.444, 19.432], [6.684, 4.883, 23.562], [6.53, 6.28, 19.856], [7.905, 0.991, 17.32], [8.701, 3.744, 18.899], [2.365, 7.62, 17.137], [10.184, 4.882, 23.564], [2.308, 0.65, 18.356], [3.182, 4.883, 23.564], [2.081, 3.923, 18.577], [2.686, 10.419, 14.692], [4.418, 10.224, 14.886], [6.323, 9.299, 14.011], [4.61, 7.614, 14.454], [9.638, 2.738, 15.859], [7.494, 7.277, 14.208], [3.414, 3.919, 19.659], [8.09, 10.268, 15.065], [9.933, 4.207, 15.002], [8.464, 3.345, 12.453], [5.27, 4.977, 15.451], [1.261, 2.386, 18.378], [8.913, 8.869, 17.697], [2.102, 2.714, 13.684], [1.104, 5.41, 11.856], [2.232, 8.744, 14.277], [5.054, 7.112, 17.428], [2.41, 6.079, 14.497], [6.282, 8.953, 16.317], [7.666, 5.839, 16.863], [7.792, 9.784, 16.793], [7.76, 4.298, 11.185]]}, "notes_on_the_results": {"known_limit": "Where our DFT code holds a lanthanide's 4f shell in the core, it uses pslibrary's PAW files with an added f projector. That projector was set by agreement with VASP, so a repeat in VASP isn't wholly independent. "}, "run_times": ["melt and quench of 2 cells with the learned potential PET-MAD, 64 runs (167 atoms): 2,056 to 4,812 s each on 4 vCPUs (AMD EPYC, Intel Xeon).", "r²SCAN relaxation in our DFT code, 127 runs (167 atoms): 103 to 2,742 s each on 16 vCPUs (AMD EPYC, Intel Xeon).", "HSE06 single point in our DFT code, 4 runs (167 atoms): 572 to 2,752 s each on 16 vCPUs (AMD EPYC, Intel Xeon)."]}